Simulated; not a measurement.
{"formula": "LuScS2Cl2", "space_group": "Pmm2", "property": "orbital make-up of the electronic states", "method": {"name": "r²SCAN+rVV10, with Löwdin's projections of the states", "program": "our DFT code", "known_error": "In our tests on 61 crystals, our DFT code and VASP agreed within 0.05 eV on a centre and 1 point on a share nine times in ten, but another choice of orbitals often changes a share by 10 to 60% of itself, and typically moves a centre by 0.1 eV, or by 0.3 for an early metal's d and 0.7 for a metal's p."}, "notes": ["Our DFT code projects the states on free atoms' orbitals, made orthogonal by Löwdin's method, and our own script averages over energy, so counts and shares are approximate.", "A shell's centre is the mean energy of the middle 80% of its filled states, over all its element's atoms, and its marks are the means around their 10% and 90% points. Its count includes its share of the bonds, so a formally empty shell has one too.", "Energies are from the valence-band top, and states are counted down to −12 eV, or −17 for Lu 5d, Sc 3d, S 3p and Cl 3p. A shell may have gaps between its marks, so its centre is a mean and needn't be a level. Weight in a distant band can pull a mark far out, and the centre too.", "The shares of the highest filled and the lowest empty state are means over any states that are degenerate with them. Those within 0.3 eV can differ, since a flatter band nearby can outweigh that state.", "The rest of the states lies in shells that aren't named, such as most elements' outer s, or in no orbital, as between the atoms. Most metals' empty p shells aren't projected on, so their neighbours' counts and shares take in part of that weight.", "The d shells of Lu and Sc are wide enough to take in part of the neighbours' states, so their weight in the filled states can be too high.", "r²SCAN puts Lu's filled 4f levels too high, so their centre is too shallow.", "These states are calculated without spin–orbit coupling, which would split Lu 4f.", "The remaining notes are on the crystal's structure and ground state.", "The gap in r²SCAN+rVV10 is typically 20 to 30% too narrow, by our tests."], "structure": {"cell": {"a": 3.766, "b": 5.176, "c": 7.411}, "sites": [["Lu", "1a", 0, 0, 0], ["Sc", "1d", 0.5, 0.5, 0.29], ["S", "1b", 0, 0.5, 0.0497], ["S", "1c", 0.5, 0, 0.2542], ["Cl", "1b", 0, 0.5, 0.5149], ["Cl", "1c", 0.5, 0, 0.7615]], "relaxed_in": "r²SCAN+rVV10", "starting_structure": "a calculated one from the Open Quantum Materials Database"}, "values": {"filled_shells": {"Lu 5d": {"electrons_per_atom": 1.9, "centre_eV": null, "lower_mark_eV": null, "upper_mark_eV": -1.2}, "Lu 4f": {"electrons_per_atom": 14.0, "centre_eV": -3.52, "lower_mark_eV": -3.7, "upper_mark_eV": -3.3}, "Sc 3d": {"electrons_per_atom": 1.5, "centre_eV": null, "lower_mark_eV": null, "upper_mark_eV": -1.1}, "S 3p": {"electrons_per_atom": 4.8, "centre_eV": -1.82, "lower_mark_eV": -3.5, "upper_mark_eV": -0.6}, "Cl 3p": {"electrons_per_atom": 5.4, "centre_eV": -2.72, "lower_mark_eV": -3.8, "upper_mark_eV": -1.4}}, "shares_within_0.3_eV_of_the_valence_band_top_percent": {"S 3p": 80, "Cl 3p": 9, "Lu 5d": 4, "Sc 3d": 4, "Lu 4f": 2, "the rest": 1}, "shares_within_0.3_eV_of_the_conduction_band_bottom_percent": {"Sc 3d": 75, "Lu 5d": 11, "S 3p": 5, "Cl 3p": 3, "the rest": 5}, "shares_of_the_highest_filled_state_percent": {"S 3p": 80, "Cl 3p": 11, "Lu 5d": 4, "Sc 3d": 3, "Lu 4f": 2, "the rest": 1}, "shares_of_the_lowest_empty_state_percent": {"Sc 3d": 71, "Lu 5d": 14, "S 3p": 8, "Cl 3p": 1, "the rest": 5}}, "ground_state": {"method": "r²SCAN+rVV10", "program": "our DFT code", "energy_above_hull_meV_per_atom": 13, "magnetic_order": "none"}, "notes_on_the_results": {"notes": ["Part of Lu 5d lies far down, among the s bands, which pull its lower mark down to −12.7 eV, and can pull its centre too, which comes out at −4.08 eV, so neither is given as a value.", "Part of Sc 3d lies far down, among the s bands, which pull its lower mark down to −9.2 eV, and can pull its centre too, which comes out at −2.76 eV, so neither is given as a value."]}, "run_times": {"this_property": ["Our DFT code, r²SCAN+rVV10 single point with density of states (6 atoms, 140 k-points, 1,320-point k-mesh for the density of states): 29 s on 16 vCPUs (Intel Xeon)."]}}